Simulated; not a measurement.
{"formula": "Na2CePuTe4", "space_group": "P2/m", "property": "a calculation that gave no result", "of": {"calculation": "a calculation of effective masses"}, "method": {"name": "a calculation of effective masses, for the crystal as relaxed in r²SCAN+rVV10", "program": "dft"}, "notes": ["The remaining notes are on the crystal's structure and ground state.", "r²SCAN leaves the 4f electron of trivalent Ce at the Fermi level, which can make an insulator a metal. A partly filled 4f shell has several states in r²SCAN, and a calculation can end in one that is up to 0.1 eV per atom above the lowest.", "A partly filled 5f shell has several states in r²SCAN, and a calculation can end in one that is up to 0.1 eV per atom above the lowest, with another gap and another ranking of the magnetic orders.", "Spin–orbit coupling, which is left out, splits the 5f bands of plutonium, and may change the band gap markedly.", "Beside the open 4f shell of trivalent Ce, Eu or Yb, the gap in r²SCAN+rVV10 usually opens at the 4f levels, and was 4 to 8 times too narrow in our tests on five oxides.", "r²SCAN+rVV10 can choose the wrong magnetic order, or give one to a crystal that really has none."], "caution": "The crystal's structure or ground state is in some doubt; see the notes after the results.", "structure": {"cell": {"a": 7.867, "b": 4.555, "c": 7.817, "beta": 109.64}, "sites": [["Na", "1a", 0, 0, 0], ["Na", "1e", 0.5, 0.5, 0], ["Ce", "1f", 0, 0.5, 0.5], ["Pu", "1g", 0.5, 0, 0.5], ["Te", "2m", 0.2509, 0, 0.743], ["Te", "2n", 0.257, 0.5, 0.26]], "relaxed_in": "r²SCAN+rVV10", "starting_structure": "a calculated one from the Alexandria database"}, "ground_state": {"method": "r²SCAN+rVV10", "program": "dft", "energy_above_hull_meV_per_atom": 0, "magnetic_order": "antiferromagnetic", "kind_of_order_is_decided_in_this_method": false}, "notes_on_the_results": {"notes": ["The electrons settled in another state when the bands were calculated.", "The remaining notes are on the crystal's structure and ground state.", "The ground state's moments on plutonium are the spins alone, without the orbital moments that spin–orbit coupling brings. The real moments on plutonium, and their order, may be quite different, or they may vanish.", "The magnetic order is undecided, since the lowest states are too close to rank with confidence.", "The pattern of the opposed spins is in doubt, since the order that was lowest in rougher runs seems to lack a change of structure by which the ground state gained."]}, "run_times": {"this_calculation": ["r²SCAN+rVV10 single point with band energies, 7 runs (16 atoms, 64 k-points, spin-polarised): from 4.0 min (bands at 10 k-points) to 32 min (bands at 39 k-points) on 16 vCPUs, summing to 1.8 h."]}}